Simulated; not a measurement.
{"material": "amorphous Al₆₄Y₁₈Si₁₁Ti₇ oxide", "family": "amorphous high-κ oxides", "design": {"base": "Al", "second": "Si", "second_percent": 11, "third": "Ti", "third_percent": 7, "fourth": "Y", "fourth_percent": 18, "nitrogen": 0}, "nominal_atomic_percent": {"Al": 24.71, "O": 61.39, "Si": 4.25, "Ti": 2.7, "Y": 6.95}, "method": "One cell of this glass, which learned potentials quenched from the melt and DFT then relaxed. One cell's values scatter about the glass's. Springs kept the hot anions from pairing. So fast a quench leaves more disorder than a real glass has, and the composition may really crystallise or unmix. VASP then calculated the cells in r²SCAN+rVV10 at one k-point, without spin. A cell counts as relaxed if no force is over 0.15 eV/Å. A learned potential proposes how the ions follow a strain or a field, and directions in which it slides are pinned. That can leave one cell's modulus a fifth too high. The moduli are Voigt's averages, an upper bound. Neighbours are counted within 1.32 times the cation's usual distance to its three nearest anions, and their means are over the cations. The mean bond length averages each kind of bond's median. The formation energy is from the elements' crystals and molecules, whose runs had their own cutoff and k-meshes, with no correction. The electrons' responses are plain r²SCAN's. The spectrum is of independent electrons on a finer mesh, with the empty bands raised by HSE06's shift. Tauc's line is fitted where α is 30,000 to 100,000 per cm, and no gap is given where it ends well below the cells' lowest transitions. The index is at 633 nm, from ε∞ in a finite field, with that spectrum's dispersion.", "check_against_measurements": {"summary": "Against measurements on dense films and bulk glasses of oxides and oxynitrides, this method's mean error, and its root-mean-square error in a change, were: density 1% low and 5% (45 cases); Young's modulus 18% low and 21% (29 cases); index 1% high and 3% (34 cases); dielectric constant κ 3% low and 37% (76 cases); Tauc gap 13% low and 23% (31 cases, and 1 with no value). Over amorphous materials of all sorts, they were 1% high and 2% for 50 bond lengths, and 1% high and 13% for 53 coordination numbers. No formation energy or thermal conductivity was compared.", "properties": {"density": {"bar": "met", "least_change_taken_as_resolved": "12%"}, "Young's modulus": {"bar": "missed, with an error in a change of 21% (23% among films), against a bar of 11% and 64% for predicting no change", "least_change_taken_as_resolved": "26%"}, "refractive index": {"bar": "missed, with an error in a change of 4.1% among films, against a bar of 3.5% and 19% for predicting no change", "least_change_taken_as_resolved": "7%"}, "dielectric constant κ": {"bar": "missed, with an error in a change of 37% (45% among films), against a bar of 15% and 90% for predicting no change", "least_change_taken_as_resolved": "57%"}, "Tauc gap": {"bar": "missed, with an error in a change of 23%, against a bar of 9% and 39% for predicting no change", "least_change_taken_as_resolved": "26%"}, "mean bond length": {"bar": "missed, with an error in a change of 2.7% among films, against a bar of 2% and 22% for predicting no change", "least_change_taken_as_resolved": "4%"}, "mean coordination number": {"bar": "missed, with an error in a change of 13% (15% among films), against a bar of 10% and 69% for predicting no change", "least_change_taken_as_resolved": "17%"}}}, "atoms_in_the_cell": {"Al": 25, "O": 62, "Si": 5, "Ti": 2, "Y": 7}, "density_g_per_cm3": 3.689, "youngs_modulus_gpa": 131.754, "mean_coordination": 5.0, "mean_bond_length_angstrom": 1.942, "formation_energy_ev_per_atom": -3.329, "bulk_modulus_gpa": 110.136, "shear_modulus_gpa": 50.65, "failures": [], "structure_from_the_learned_potential": {"cubic_cell_side_angstrom": 10.46, "positions_angstrom": {"Al": [[2.081, 7.111, 3.316], [6.079, 4.597, 9.244], [0.284, 2.007, 5.319], [8.516, 9.503, 8.185], [5.369, 9.433, 8.851], [7.793, 2.842, 7.308], [1.847, 1.584, 8.04], [10.051, 5.163, 2.705], [5.622, 2.134, 2.114], [9.621, 1.514, 9.3], [8.245, 5.304, 5.521], [3.051, 8.349, 0.703], [5.44, 3.609, 4.191], [3.16, 1.425, 4.906], [3.803, 3.803, 6.885], [6.564, 1.264, 9.64], [0.876, 6.92, 8.547], [5.388, 1.472, 6.697], [8.025, 3.252, 3.797], [9.765, 8.212, 2.541], [1.034, 3.413, 0.253], [3.188, 7.93, 8.253], [0.901, 5.165, 5.45], [0.298, 9.297, 10.188], [3.502, 5.117, 9.667]], "O": [[1.476, 8.005, 10.162], [2.968, 1.052, 9.278], [2.59, 10.268, 4.234], [4.407, 4.197, 8.454], [3.266, 7.428, 4.653], [0.442, 0.375, 9.335], [2.816, 5.083, 6.039], [4.685, 8.381, 7.408], [9.099, 9.651, 6.571], [5.132, 6.182, 6.21], [2.617, 4.253, 0.375], [4.143, 2.343, 3.635], [5.216, 3.237, 5.992], [1.098, 3.096, 8.888], [4.621, 0.516, 5.489], [6.399, 10.135, 2.684], [5.045, 5.591, 10.375], [4.427, 1.538, 0.969], [9.552, 6.618, 1.821], [7.744, 6.949, 5.823], [5.459, 3.925, 2.248], [10.266, 5.568, 9.273], [6.073, 10.105, 10.46], [5.456, 0.666, 8.304], [10.094, 9.499, 1.375], [7.046, 4.506, 4.536], [0.809, 8.282, 3.505], [6.746, 6.08, 8.41], [6.986, 7.854, 1.032], [2.527, 10.042, 1.068], [9.544, 2.717, 0.157], [0.968, 0.92, 6.619], [3.991, 8.606, 9.676], [3.084, 2.203, 6.78], [1.481, 5.526, 3.777], [1.798, 1.937, 1.114], [0.607, 3.609, 6.223], [9.648, 5.245, 4.467], [6.97, 8.663, 8.359], [8.178, 0.523, 9.168], [8.43, 4.488, 7.034], [6.135, 7.273, 3.672], [6.717, 2.119, 3.581], [7.581, 4.656, 0.002], [2.928, 6.895, 1.821], [8.563, 8.53, 3.792], [2.641, 6.284, 8.687], [0.608, 4.101, 1.826], [6.715, 2.936, 8.74], [9.578, 8.37, 9.134], [1.645, 2.275, 4.145], [8.573, 3.918, 2.273], [4.634, 8.605, 1.765], [10.198, 0.36, 4.346], [1.648, 8.316, 7.511], [9.39, 2.496, 7.899], [7.135, 1.512, 6.425], [6.545, 9.078, 5.404], [0.355, 6.011, 6.925], [9.085, 2.476, 4.876], [4.279, 5.108, 3.949], [7.033, 2.148, 0.797]], "Si": [[8.161, 3.36, 0.786], [3.892, 6.03, 5.224], [6.12, 9.209, 1.374], [7.289, 7.917, 4.554], [3.009, 1.025, 0.401]], "Ti": [[10.276, 4.263, 7.844], [6.271, 7.297, 7.168]], "Y": [[8.378, 6.746, 10.171], [2.689, 3.787, 2.62], [8.009, 0.34, 4.787], [4.673, 9.3, 4.113], [5.267, 6.176, 1.983], [0.664, 9.367, 5.803], [1.117, 0.357, 2.709]]}}, "structure_relaxed_by_dft": {"cubic_cell_side_angstrom": 10.436, "positions_angstrom": {"Al": [[2.06, 7.075, 3.282], [6.076, 4.606, 9.249], [0.296, 2.009, 5.312], [8.487, 9.488, 8.165], [5.315, 9.442, 8.785], [7.777, 2.85, 7.302], [1.848, 1.576, 8.018], [10.072, 5.136, 2.723], [5.648, 1.93, 2.174], [9.593, 1.512, 9.289], [8.22, 5.319, 5.526], [3.053, 8.296, 0.681], [5.452, 3.56, 4.153], [3.137, 1.412, 4.915], [3.805, 3.805, 6.873], [6.535, 1.277, 9.62], [0.868, 6.912, 8.532], [5.352, 1.488, 6.681], [8.037, 3.269, 3.837], [9.722, 8.194, 2.525], [1.033, 3.397, 0.248], [3.175, 7.908, 8.188], [0.909, 5.156, 5.444], [0.291, 9.269, 10.158], [3.497, 5.121, 9.643]], "O": [[1.456, 7.967, 10.134], [2.951, 0.992, 9.237], [2.55, 10.227, 4.244], [4.421, 4.206, 8.436], [3.251, 7.393, 4.613], [0.43, 0.367, 9.315], [2.815, 5.068, 6.012], [4.661, 8.372, 7.341], [9.078, 9.638, 6.552], [5.135, 6.163, 6.18], [2.629, 4.216, 0.353], [4.157, 2.266, 3.633], [5.202, 3.233, 5.961], [1.105, 3.076, 8.866], [4.579, 0.491, 5.514], [6.191, 10.317, 2.566], [5.03, 5.613, 10.358], [4.411, 1.547, 0.949], [9.534, 6.583, 1.834], [7.73, 6.972, 5.816], [5.476, 3.824, 2.247], [10.241, 5.552, 9.259], [6.018, 10.087, 10.381], [5.418, 0.706, 8.28], [10.067, 9.479, 1.365], [7.026, 4.531, 4.525], [0.79, 8.251, 3.493], [6.751, 6.08, 8.41], [7.072, 7.945, 1.068], [2.54, 9.989, 1.078], [9.522, 2.735, 0.149], [0.98, 0.918, 6.598], [3.967, 8.577, 9.617], [3.088, 2.207, 6.775], [1.458, 5.498, 3.76], [1.785, 1.907, 1.091], [0.621, 3.607, 6.224], [9.621, 5.225, 4.475], [6.923, 8.678, 8.292], [8.149, 0.528, 9.145], [8.412, 4.493, 7.03], [6.105, 7.284, 3.663], [6.747, 2.117, 3.646], [7.534, 4.663, 0.079], [2.907, 6.85, 1.793], [8.519, 8.555, 3.755], [2.636, 6.268, 8.64], [0.634, 4.079, 1.821], [6.723, 2.957, 8.754], [9.541, 8.347, 9.108], [1.656, 2.282, 4.14], [8.592, 3.878, 2.302], [4.645, 8.515, 1.72], [10.172, 0.397, 4.328], [1.627, 8.304, 7.481], [9.373, 2.493, 7.887], [7.103, 1.517, 6.448], [6.518, 9.113, 5.35], [0.354, 6.008, 6.912], [9.067, 2.501, 4.951], [4.274, 5.067, 3.919], [7.049, 2.095, 0.818]], "Si": [[8.132, 3.34, 0.82], [3.896, 6.005, 5.188], [6.075, 9.225, 1.329], [7.264, 7.929, 4.54], [3.009, 0.997, 0.388]], "Ti": [[10.258, 4.245, 7.831], [6.253, 7.28, 7.164]], "Y": [[8.386, 6.728, 10.195], [2.734, 3.724, 2.577], [8.006, 0.373, 4.834], [4.619, 9.289, 4.103], [5.294, 6.093, 2.003], [0.668, 9.343, 5.766], [1.107, 0.35, 2.689]]}}, "run_times": ["melt and quench on the learned potential PET-MAD-S 1.6 (with VASP's single points, to correct its pressure), 6 runs (101 atoms): 3,012 to 7,592 s each on 4 vCPUs (AMD EPYC, Intel Xeon).", "r²SCAN+rVV10 relaxation in VASP, 6 runs (101 atoms): 263 to 1,349 s each on 16 vCPUs (AMD EPYC, Intel Xeon).", "r²SCAN response to a field in VASP, 4 runs (101 atoms): 746 to 1,337 s each on 16 vCPUs (AMD EPYC, Intel Xeon).", "r²SCAN+rVV10 force constants in VASP, 4 runs (101 atoms): 400 to 896 s each on 16 vCPUs (AMD EPYC, Intel Xeon).", "r²SCAN+rVV10 elastic constants in VASP, 6 runs (101 atoms): 685 to 1,160 s each on 16 vCPUs (AMD EPYC).", "HSE06 levels in VASP, 4 runs (101 atoms): 110 to 180 s each on 16 vCPUs (AMD EPYC, Intel Xeon).", "r²SCAN optical spectrum in VASP, 4 runs (101 atoms): 533 to 979 s each on 16 vCPUs (AMD EPYC)."]}